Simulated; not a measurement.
{"formula": "Zr3TaRu4", "space_group": "Pmmm", "property": "relaxed structure and formation energy", "method": {"name": "r²SCAN", "program": "dft", "known_error": "On alloys and other crystals with few anions or none in our tests, it missed measured formation enthalpies by 0.05 eV per atom and volumes by 1.5% on average. Its competing phases and elements may have used any of our builds. Put on one zero, their energies agreed within 0.13 meV per atom in nine of ten, but about one magnetic run in fifty ended in another state."}, "notes": ["A learned potential took the relaxation's first steps, and DFT finished it. No distortion of lower symmetry was looked for, except any that an order of spins or orbitals brings, so the crystal may be unstable against one.", "The values with spin–orbit coupling rest on a further run, with no atom moved. All the others leave it out.", "The hull is built from a list of measured and predicted phases of these elements, in the same method. Most of those were relaxed by a learned potential and then loosely by DFT, which in a few left the potential's cell as it was.", "In our tests the cohesive energies of 22 transition metals missed by 0.4 eV per atom on average, and a compound carries its elements' errors in proportion.", "The states at the Fermi level are averaged over about 0.1 eV.", "A label such as Zr1 counts that element's sites, in the structure's order.", "The formation energy is relative to ω-Zr (lower in r²SCAN than its usual form), bcc Ta and hcp Ru."], "structure": {"cell": {"a": 3.227, "b": 4.576, "c": 9.141}, "sites": [["Zr", "1a", 0, 0, 0], ["Zr", "2r", 0, 0.5, 0.2529], ["Ta", "1c", 0, 0, 0.5], ["Ru", "1f", 0.5, 0.5, 0], ["Ru", "1h", 0.5, 0.5, 0.5], ["Ru", "2s", 0.5, 0, 0.2593]], "relaxed_in": "r²SCAN", "before_relaxation": {"source": "a calculated one from the Alexandria database", "space_group": "Pmmm", "cell": {"a": 3.239, "b": 4.604, "c": 9.202}, "sites": [["Zr", "1a", 0, 0, 0], ["Zr", "2r", 0, 0.5, 0.2527], ["Ta", "1c", 0, 0, 0.5], ["Ru", "1f", 0.5, 0.5, 0], ["Ru", "1h", 0.5, 0.5, 0.5], ["Ru", "2s", 0.5, 0, 0.2598]]}}, "values": {"formation_energy_eV_per_atom": -0.625, "energy_above_hull_meV_per_atom": 22, "cohesive_energy_eV_per_atom": 6.9, "band_gap_eV": 0.0, "states_at_fermi_level_per_eV_per_atom": 0.48, "unenhanced_sommerfeld_coefficient_mJ_per_K2_per_mol_of_atoms": 1.12, "density_g_per_cm3": 10.57, "volume_Å3_per_atom": 16.87, "magnetic_order": "none", "formation_energy_with_spin_orbit_eV_per_atom": -0.627, "band_gap_with_spin_orbit_eV": 0.0, "states_at_fermi_level_with_spin_orbit_per_eV_per_atom": 0.48, "dimensions_of_bonding": 3, "is_polar": false, "nearest_neighbours_Å": {"Ta–Ru": 2.73, "Zr–Ru": 2.78}, "neighbours": {"Zr1": "8 Ru (4 at 2.80 and 4 at 2.87 Å) and 6 Zr (2 at 3.23 and 4 at 3.25 Å)", "Zr2": "8 Ru (2 at 2.78, 4 at 2.80 and 2 at 2.82 Å), 2 Ta at 3.22 Å and 4 Zr (2 at 3.23 and 2 at 3.25 Å)", "Ta": "8 Ru (4 at 2.73 and 4 at 2.80 Å), 4 Zr at 3.22 Å and 2 Ta at 3.23 Å", "Ru1": "8 Zr (4 at 2.80 and 4 at 2.82 Å) and 6 Ru (2 at 3.23 and 4 at 3.29 Å)", "Ru2": "4 Zr at 2.78 Å, 4 Ta at 2.80 Å and 6 Ru (4 at 3.17 and 2 at 3.23 Å)", "Ru3": "2 Ta at 2.73 Å, 6 Zr (4 at 2.80 and 2 at 2.87 Å) and 6 Ru (2 at 3.17, 2 at 3.23 and 2 at 3.29 Å)"}, "lowest_mixture_of_other_formulas": [{"formula": "ZrRu", "space_group": "Pm-3m", "share_of_atoms": 0.75, "formation_energy_eV_per_atom": -0.72, "structure_is_from": "the Materials Project"}, {"formula": "TaRu", "space_group": "P2/m", "share_of_atoms": 0.25, "formation_energy_eV_per_atom": -0.429, "structure_is_from": "our own calculations"}], "energy_above_that_mixture_meV_per_atom": 22}, "notes_on_the_results": {"notes": ["Another structure of this formula, one built by analogy with a form of Zr₃Ru₄In, in space group R-3m, lies 2 meV per atom below the crystal, which counts as a tie, and has nearly the same volume.", "No lower state came from starting with parallel or opposed spins."]}, "run_times": {"relaxation_and_ground_state": ["The learned potential PET-MAD, first guess at the structure, which DFT may not use (8 atoms): 14 s on 4 vCPUs (AMD EPYC).", "r²SCAN single point, 11 runs (8 atoms): from 13 s (240 k-points, light settings) to 44 s (240 k-points, spin-polarised, light settings) on 4 vCPUs (Intel Xeon), summing to 4.4 min.", "r²SCAN single point, 4 runs (16 atoms, spin-polarised, light settings): from 8 s (120 k-points) to 22 s (126 k-points) on 16 vCPUs, summing to 61 s.", "r²SCAN relaxation, 2 runs (8 atoms): 17 s (288 k-points, 6 steps) and 19 s (640 k-points, 4 steps) on 16 vCPUs (Intel Xeon).", "r²SCAN single point with band energies (8 atoms, 324 k-points, bands at 269 k-points): 14 s on 16 vCPUs (Intel Xeon).", "r²SCAN single point with density of states (8 atoms, 180 k-points, 1,440-point k-mesh for the density of states): 7 s on 16 vCPUs (AMD EPYC).", "r²SCAN+SOC single point with density of states (8 atoms, 180 k-points, 1,440-point k-mesh for the density of states): 22 s on 16 vCPUs (AMD EPYC).", "Together these used 56 vCPU-minutes."]}}